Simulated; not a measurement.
{"formula": "BP", "space_group": "F-43m", "property": "the elastic constants, and the bulk, shear and Young's moduli", "method": {"name": "small strains, starting from the crystal as relaxed in LAK", "program": "VASP 6.6.1", "run_in": "LAK", "as_run": ["VASP strained the relaxed crystal, in LAK."], "in_general": "The cell is strained slightly along each independent direction, its atoms are relaxed, and the elastic constants are read from the stresses, in the ground state's own method and magnetic order. The moduli are Hill's means for a dense polycrystal at 0 K. They say how a perfect crystal gives at first, and nothing of when it yields or breaks. Our DFT code, VASP or ABINIT gives the forces and stresses, and our own scripts fit the constants to them. Outside our DFT code they also relax the atoms, and they correct VASP's stress for its cutoff."}, "notes": ["VASP strained the relaxed crystal, in LAK."], "values": {"bulk_modulus_in_GPa": 167, "shear_modulus_in_GPa": 181, "Young's_modulus_in_GPa": 399}, "structure": {"cell": {"a": 4.557}, "sites": [["B", "4a", 0, 0, 0], ["P", "4c", 0.25, 0.25, 0.25]], "relaxed_in": "LAK", "starting_structure": "a measured one from the Crystallography Open Database"}, "notes_on_the_results": {"notes": ["Elastic constants in GPa (atoms relaxed under strains of about 1%): C₁₁ = 369, C₁₂ = 65.5, C₄₄ = 204.", "A polycrystal, by Hill's mean: bulk modulus 167 GPa, shear modulus 181 GPa, Young's modulus 399 GPa, Poisson's ratio 0.10."]}, "run_times": {"this_calculation": ["The learned potential PET-OMat, finite-difference Hessian to precondition DFT's relaxation, 2 runs (2 atoms): 8 to 9 s each on 4 vCPUs (AMD EPYC).", "VASP, LAK relaxation in a fixed cell for the elastic constants, 2 runs (2 atoms, 9×9×9 k-mesh, 3 steps): 26 to 28 s each on 4 vCPUs (AMD EPYC).", "Together these used 4.7 vCPU-minutes."]}}